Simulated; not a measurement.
{"formula": "CsAlTe2", "space_group": "C2/c", "property": "spin–orbit splittings at the band edges", "method": {"name": "r²SCAN with spin–orbit coupling", "program": "dft", "known_error": "In our tests on 11 semiconductors with no atom heavier than tellurium, r²SCAN's split-off energies were typically 5% under the measured ones (in Carrier and Wei, arXiv:cond-mat/0403409), while its gaps are usually too narrow, and its spin splittings have had only one test against measurement (Sakano et al., arXiv:1205.3005)."}, "notes": ["The bands, and so the gap, were made self-consistent with spin–orbit coupling, with no atom moved.", "The crystal has an inversion, which with time reversal keeps every level twofold, so no band's spins are split.", "Coordinates of k are in the reciprocal axes of the conventional cell.", "The remaining notes are on the crystal's structure and ground state.", "The gap in r²SCAN+rVV10 is typically 20 to 30% too narrow, by our tests."], "values": {"r²SCAN_gap_without_the_coupling_eV": 2.42, "r²SCAN_gap_with_the_coupling_eV": 2.41, "valence_top_at": "near k = (0, 0.42, 0)", "conduction_bottom_at": "near k = (0.38, 0, 0.32)", "valence_spin_splitting_meV": 0, "valence_spin_splitting_coefficient_α_eV_Å": 0, "conduction_spin_splitting_meV": 0, "conduction_spin_splitting_coefficient_α_eV_Å": 0}, "structure": {"cell": {"a": 8.102, "b": 13.249, "c": 6.54, "beta": 114.32}, "sites": [["Cs", "4e", 0, 0.1356, 0.25], ["Al", "4e", 0, 0.5029, 0.25], ["Te", "8f", 0.1919, 0.3879, 0.1032]], "relaxed_in": "r²SCAN+rVV10", "starting_structure": "a calculated one from the Alexandria database"}, "ground_state": {"method": "r²SCAN+rVV10", "program": "dft", "energy_above_hull_meV_per_atom": 0, "magnetic_order": "none"}, "notes_on_the_results": {"notes": ["Without the coupling, neither edge is a threefold level that lies clear of the other bands, so no split-off energy is given."]}, "run_times": {"this_property": ["r²SCAN single point, 2 runs (8 atoms): 7 s (36 k-points) and 10 s (120 k-points) on 4 vCPUs (AMD EPYC).", "r²SCAN single point with band energies, 2 runs (8 atoms, 36 k-points): 8 s (bands at 21 k-points) and 12 s (bands at 71 k-points) on 4 vCPUs (AMD EPYC).", "r²SCAN+SOC single point with band energies (8 atoms, 36 k-points, with a search for the band edges over many further k-points): 10 s on 16 vCPUs (Intel Xeon).", "Together these used 5.1 vCPU-minutes."]}}